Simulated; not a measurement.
{"formula": "Sr2AuGe3", "space_group": "Fmmm", "property": "Mössbauer parameters", "of": {"nucleus": "197Au"}, "method": {"name": "r²SCAN", "program": "dft", "known_error": "Those of linear gold(I) were 11 to 38% too small, and those of square-planar gold(III) up to 1.9 mm/s off, most of all where the measured one is near zero."}, "notes": ["Spin–orbit coupling is left out, which can move the gradients at and beside Au. In our tests it moved some heavy elements' by next to nothing, and Bi's in Bi₂Se₃ by over half.", "The line was fitted to shifts from −1.47 to +2.45 mm/s, so one outside that range may be further off."], "structure": {"cell": {"a": 8.652, "b": 9.282, "c": 14.965}, "sites": [["Sr", "8f", 0.25, 0.25, 0.25], ["Sr", "8h", 0, 0.2482, 0], ["Au", "8i", 0, 0, 0.3336], ["Ge", "8i", 0, 0, 0.1651], ["Ge", "16n", 0.2483, 0, 0.0824]], "relaxed_in": "r²SCAN", "starting_structure": "a calculated one, made by putting other elements into a structure from the Materials Project or the Crystallography Open Database and relaxing it with the learned potential PET-OMat"}, "values": {"sites": {"Au": {"isomer_shift_mm_per_s": null, "quadrupole_splitting_mm_per_s": 3.02, "Vzz_1e21_V_per_m2": 28.5, "asymmetry": 0.03, "Vzz_axis": "along b"}}}, "ground_state": {"method": "r²SCAN", "program": "dft", "energy_above_hull_meV_per_atom": 0, "magnetic_order": "none"}, "notes_on_the_results": {"notes": ["The parameters are for atoms at rest. Velocities are for the γ ray of 77.3 keV. The splitting has the sign of eQVzz, for the ground level's tabulated quadrupole moment Q of +547 mb (Stone, IAEA, INDC(NDS)-0833, 2021).", "At Au the isomer shift comes out as +3.46 mm/s.", "By Löwdin's projections in the DFT code, Au's d orbitals hold 9.60 electrons, and dxy + dx²−y² − (dxz + dyz)/2 − dz² is −0.07, with z along the axis of Vzz. These counts move charge from anions to cations, so they compare only between sites with like neighbours, and to about 0.03 electron. A positive imbalance makes Vzz more positive, but uneven p orbitals, which aren't counted, often outweigh it.", "The isomer shift is against a source in Pt, from the density at the nucleus by a straight line that is fitted to the measured shifts of 12 sites. It misses those by nearly a fifth of their range, so the shift isn't given as a value."]}, "run_times": {"this_property": ["r²SCAN single point with electric field gradients (12 atoms, 600 k-points): 78 s on 4 vCPUs (Intel Xeon).", "r²SCAN single point with electric field gradients on a coarser k-mesh as a check (12 atoms, 288 k-points): 30 s on 4 vCPUs (Intel Xeon).", "r²SCAN single point (12 atoms, 288 k-points): 17 s on 16 vCPUs (AMD EPYC).", "Together these used 12 vCPU-minutes."]}}